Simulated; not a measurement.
{"compound": "Ru(C9H12)(C10H8)", "formula": "C19H20Ru", "g_per_mol": 349.4, "ligands_with_charges_guessed_from_their_bond_lengths": {"C9H12": "C1=CC2CC=CC(C1)C2, bound by 4 C", "C10H8": "c1ccc2ccccc2c1, bound by 6 C"}, "crystal": "The start is a measured structure (at 200 K, Hiroi et al., 2013, doi:10.1021/ol400963d; COD 1512065). As it's used here, it's in P-1 and is made of molecules, with 2 C19H20Ru in a primitive cell.", "method": "Plane-wave PAW DFT in VASP 6.6.1, at 520 eV, without spin–orbit coupling. rev-vdW-DF2 relaxed the crystal, with its cell and in its starting symmetry unless a mode at Γ proved clearly unstable, and the free molecule. r²SCAN-D4, r²SCAN+rVV10 and, in all but the dearest crystals, PBE0-D4 are single points on those structures. The compound is taken to stay this crystal and to evaporate whole: melting, other crystal forms, the loss of a ligand and decomposition weren't calculated, so a value doesn't show that it can be sublimed. Each molecule is in a cube that keeps it over 9 Å from its images, with a dipole correction. The crystal's k-mesh is 2×2×2 for its energies, in a primitive cell of 7.3×10.0×10.6 Å. PBE0's exact exchange is cut off at 7 Å in both phases. No larger or smaller molecule was tried in the vapour. Every method shares rev-vdW-DF2's harmonic vibrations. The crystal has no thermal expansion or disorder, which overstates the entropy of sublimation and the pressure. The gas is ideal, with one conformer and any mirror image. Above its melting point the real pressure is the liquid's, which is lower. The vibrations come from finite differences, of 0.015 Å in the gas and 0.015 Å in the crystal, in a cell of 160 atoms at one k-point, with Phonopy and no dipole–dipole correction. Imaginary modes count as real, and none as under 8 cm⁻¹. By our own approximation, each group that can turn has a weak further spring, so that its entropy tends to a free rotor's and doesn't grow without limit.", "known_errors": ["In a check against measurements, rev-vdW-DF2 met our marks for enthalpies and temperatures, but missed our mark for changes between like compounds. They're mostly halides, carbonyls, cyclopentadienyls and β-diketonates, with no amide or alkoxide. Some vibrations, single points and gases' shapes were redone after its first scores.", "On 69 measured crystals the enthalpy's mean error was 13% in rev-vdW-DF2, 13% in r²SCAN-D4, 19% in r²SCAN+rVV10 and 11% in PBE0-D4, with biases of +8%, +3%, +17% and +3%. Part of that is the measurements', as two of one compound differ by 13% on average, in the 39 that have several. In rev-vdW-DF2 the change between 92 like pairs was off by 14 kJ/mol (81% of its mean size), with the right sign in 40 of the 53 changes of 10 kJ/mol or more.", "On 29, the kelvins at which a measured pressure is reached were off by 8%, 12%, 8% and 12%, in that order of methods, and the pressures by a mean 1.0, 1.6, 1.0 and 1.7 powers of ten. For the 16 metal-organics, hypothetical packings included, log10 of the calculated pressure over the measured one averaged +1.2, +1.9, +0.1 and +2.4, and 9 M(acac)3's entropies of sublimation were 12 to 20% too high, which r²SCAN+rVV10's high enthalpies offset.", "Hypothetical packings were off by 24% in 25 enthalpies and 15% in 6 temperatures, in rev-vdW-DF2. The worst temperature, ZrBr4's, was off by -44%.", "A second DFT program, our DFT code, repeated 44 early crystals' static energies on the same structures. It differed by a mean 1.5% in r²SCAN+rVV10, but was always lower in rev-vdW-DF2: by 4 to 7% for compounds with carbon, and by up to 18% for halides.", "In small crystals, 680 eV (six tested) or finer grids (five) moved the static energies by 0.6% at most. Another 3 Å on the least vacuum and the mesh's least repeat (eleven) moved them by up to 0.3%, or 2% in SbI3. A larger cell for the vibrations moved six crystals' entropies by up to 1.6%, and their lowest optical modes by up to 7%, but in 39 whose first cell had forces of over 0.04 eV/Å it moved the entropy by up to 6%, and in 17 of those a low mode by 10 to 58%. ", "For a random 30 early molecules of over 35 atoms, a longer search of the gas's shapes, from another seed, gained at most 0.6 kJ/mol (0.3% of the static energy). "], "spin": {"net_unpaired_electrons": "0", "about": "No other spin of the crystal's own molecule was calculated."}, "sublimation": [{"change": "Ru(C9H12)(C10H8), crystal → Ru(C9H12)(C10H8), gas", "static_energy_kJ_per_mol": {"rev-vdW-DF2": 122.2, "r²SCAN-D4": 111.5, "r²SCAN+rVV10": 128.5, "PBE0-D4": 111.5, "range": "17.0 kJ/mol, 14% of their mean size"}, "enthalpy_at_298_K_kJ_per_mol": {"rev-vdW-DF2": 117.4, "r²SCAN-D4": 106.6, "r²SCAN+rVV10": 123.6, "PBE0-D4": 106.7, "range": "17.0 kJ/mol, 15% of their mean size"}, "entropy_at_298_K_and_1_bar_J_per_mol_K": 216, "zero_point_change_kJ_per_mol": -2.7}], "vapour_pressure_over_the_crystal": {"°C": [25, 100, 150, 200], "log10_Pa": {"r²SCAN-D4": [-2.4, 1.3, 3.1, 4.4], "r²SCAN+rVV10": [-5.4, -1.1, 1.0, 2.5], "PBE0-D4": [-2.4, 1.3, 3.0, 4.4]}, "K_at_which_it_is_133_Pa_(1_Torr)": {"rev-vdW-DF2": 435, "r²SCAN-D4": 395, "r²SCAN+rVV10": 459, "PBE0-D4": 395, "range": "64 K, 15% of their mean size"}}, "parts_of_the_first_static_energy_kJ_per_mol": {"parting_the_rigid_molecules_in_rev-vdW-DF2": 123.8, "their_relaxing_in_the_gas_in_rev-vdW-DF2": -1.6, "the_D4_term_of_r²SCAN-D4": 77.1, "the_D4_term_of_PBE0-D4": 124.8}, "in_rev-vdW-DF2": {"mean_bonds_Å": {"measured": {"Ru–C": 2.219}, "relaxed_crystal": {"Ru–C": 2.229}, "gas": {"Ru–C": 2.223}}, "crystal": {"density_g_per_cm3": 1.68, "short_contacts_between_molecules_Å": {"H···H": 2.01, "C···H": 2.62, "C···C": 3.42}, "lowest_optical_modes_at_Γ_cm-1": "32 34 44 53 56 61 68 69 75 97 100 103", "space_group": "P-1", "hall_symbol": "-P 1", "cell_Å_and_degrees": [7.309, 9.988, 10.644, 108.843, 93.984, 107.151], "fractional_sites": "Ru 0.2399 0.0592 0.7929; C 0.7407 0.4353 0.8549; C 0.6270 0.4473 0.7485; C 0.6523 0.3654 0.9381; C 0.4267 0.3860 0.7241; C 0.2546 0.6889 0.5778; C 0.5337 0.9243 0.6810; C 0.9615 0.7454 0.6437; C 0.1420 0.7164 0.6947; C 0.3583 0.8405 0.5653; C 0.4507 0.9537 0.8098; C 0.0368 0.8908 0.6183; C 0.2639 0.8577 0.8153; C 0.2248 0.9359 0.5826; C 0.1421 0.1747 0.9855; C 0.0292 0.1781 0.8738; C 0.3477 0.2273 0.0013; C 0.1230 0.2368 0.7808; C 0.4456 0.3046 0.9187; C 0.3304 0.3127 0.8074; H 0.8996 0.4824 0.8715; H 0.6989 0.5042 0.6843; H 0.7389 0.3568 0.0215; H 0.3388 0.3924 0.6400; H 0.3635 0.6367 0.5953; H 0.1515 0.6106 0.4839; H 0.6326 0.8577 0.6775; H 0.6201 0.0320 0.6736; H 0.8657 0.7566 0.7195; H 0.8734 0.6502 0.5510; H 0.1005 0.6177 0.7263; H 0.4056 0.8231 0.4666; H 0.5565 0.0161 0.9046; H 0.9264 0.9326 0.5856; H 0.2363 0.8542 0.9145; H 0.2513 0.0139 0.5280; H 0.0714 0.1264 0.0556; H 0.8705 0.1301 0.8554; H 0.4361 0.2174 0.0829; H 0.0355 0.2328 0.6909"}, "gas": {"Ru(C9H12)(C10H8)": {"search": "The learned potential OrbMol-v2 relaxed 16 shaken starts, with any groups turned, and no other isomer tried. DFT relaxed the shape that it has in the crystal's start, and the potential's lowest. They ended within 0.3 kJ/mol. One ring was then turned halfway to its next atom and it was relaxed again, which gained under 0.3 kJ/mol, if anything.", "ligand_atoms_at_bonding_distance": "Ru has 10 C", "dipole_D": 1.2, "symmetry_within_0.3_Å": {"symmetry_number": 1, "is_chiral": true}, "lowest_modes_cm-1": "47 50 100 125 165 223 233 248 303 313 337 355", "structure_Å": "Ru 0.450 0.046 0.053; C -3.018 2.452 -0.332; C -3.142 2.095 1.031; C -1.783 2.461 -0.945; C -2.028 1.742 1.764; C 0.218 -3.512 -0.945; C 2.086 -2.461 0.284; C -1.445 -1.737 -1.382; C -0.895 -2.674 -0.301; C 1.457 -2.619 -1.102; C 1.067 -1.712 1.116; C -0.301 -0.818 -1.761; C -0.335 -1.805 0.834; C 1.060 -1.221 -1.595; C 1.869 1.796 -0.078; C 1.739 1.421 1.280; C 0.695 2.049 -0.835; C 0.447 1.301 1.861; C -0.608 2.129 -0.216; C -0.738 1.748 1.169; H -3.911 2.715 -0.903; H -4.128 2.085 1.499; H -1.687 2.729 -2.000; H -2.120 1.448 2.813; H 0.472 -4.387 -0.323; H -0.127 -3.891 -1.923; H 2.337 -3.449 0.724; H 3.025 -1.884 0.228; H -2.292 -1.143 -0.996; H -1.822 -2.312 -2.254; H -1.694 -3.329 0.089; H 2.174 -3.074 -1.808; H 1.366 -1.472 2.145; H -0.524 -0.050 -2.513; H -1.034 -1.604 1.656; H 1.820 -0.712 -2.202; H 2.852 1.842 -0.550; H 2.623 1.143 1.858; H 0.779 2.267 -1.904; H 0.346 0.941 2.888"}}}, "run_times": ["r²SCAN single point on a molecule, to choose its spin, in VASP (40 atoms): 51 s on 16 vCPUs (AMD EPYC).", "rev-vdW-DF2 relaxation of a crystal and its cell in VASP (80 atoms): 3,433 s on 16 vCPUs (Intel Xeon).", "rev-vdW-DF2 force constants of a crystal by finite differences in VASP, 3 runs (160 atoms): 3,463 to 4,728 s each on 16 vCPUs (AMD EPYC).", "phonons and free energies from the force constants, in Phonopy (80 atoms): 3 s on 4 vCPUs (Intel Xeon).", "single points on a crystal, up to r²SCAN+rVV10, in VASP (80 atoms): 351 s on 16 vCPUs (AMD EPYC).", "single points on a crystal, up to PBE0, in VASP (80 atoms): 5,902 s on 16 vCPUs (AMD EPYC).", "rev-vdW-DF2 single point on a molecule in its crystal's shape, in VASP (40 atoms): 124 s on 16 vCPUs (AMD EPYC).", "a search of a molecule's shapes, with the learned potential OrbMol-v2 (40 atoms): 62 s on 8 vCPUs (Intel Xeon).", "rev-vdW-DF2 relaxation of a molecule in VASP, 3 runs (40 atoms): 727 to 1,272 s each on 16 vCPUs (AMD EPYC).", "rev-vdW-DF2 force constants of a molecule by finite differences in VASP, 6 runs (40 atoms): 1,349 to 2,676 s each on 16 vCPUs (AMD EPYC, Intel Xeon).", "single points on a molecule, up to r²SCAN+rVV10, in VASP (40 atoms): 519 s on 16 vCPUs (AMD EPYC).", "single points on a molecule, up to PBE0, in VASP (40 atoms): 432 s on 16 vCPUs (Intel Xeon)."]}